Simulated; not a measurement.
{"formula": "La6IrGe2", "space_group": "P-62m", "property": "magnetic ground state among collinear orders", "method": {"name": "r²SCAN", "program": "dft", "known_error": "On metals with no moment on V to Ni or in an f shell in our tests, it told rightly whether a magnet has a net moment or is an antiferromagnet in 4 of 7, gave moments to 7 of 18 that have no magnetic order, and made weak magnets' moments several times too large. Its competing phases and elements may have used any of our builds. Put on one zero, their energies agreed within 0.13 meV per atom in nine of ten, but about one magnetic run in fifty ended in another state."}, "notes": ["The values leave out spin–orbit coupling."], "structure": {"cell": {"a": 8.146, "c": 4.506}, "sites": [["La", "3f", 0.4304, 0, 0], ["La", "3g", 0.7599, 0, 0.5], ["Ir", "1a", 0, 0, 0], ["Ge", "2d", "1/3", "2/3", 0.5]], "relaxed_in": "r²SCAN", "starting_structure": "a calculated one from the Open Quantum Materials Database"}, "values": {"magnetic_order": "none", "kind_of_order_is_decided_in_this_method": true, "net_moment_μB_per_formula_unit": 0.0}, "ground_state": {"method": "r²SCAN", "program": "dft", "energy_above_hull_meV_per_atom": 66}, "notes_on_the_results": {"notes": ["No lower state came from starting with parallel or opposed spins. The first, coarse run had moments, which died in the relaxation."]}}